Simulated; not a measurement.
{"formula": "Sr3In(BO3)3", "space_group": "R-3", "property": "electronic permittivity and Born charges", "method": {"name": "HSE06 perturbation theory, with the ions held, on the structure from r²SCAN", "program": "dft", "known_error": "In our tests of HSE06 on 19 crystals without moments, the electronic permittivity was typically 2% from the measured one, and at worst 35% too low."}, "notes": ["The indices and the reflectance, at normal incidence, hold well below the gap and above the vibrations, and the polarisability is by Clausius and Mossotti's relation. A single permittivity is a mean over directions, and the single index and the reflectance follow from the mean electronic permittivity. The principal indices are listed lowest first, and the birefringence is their spread.", "Tensors have x along a and y in the plane of a and b, and a Born tensor is that of the atom at its site's listed position, with a row for each direction of the field. An element's sites are numbered in the structure's order.", "The structure's stability wasn't tested in HSE06.", "The remaining notes are on the crystal's structure and ground state.", "The gap in r²SCAN is typically 20 to 30% too narrow, by our tests."], "values": {"electronic_permittivity": 3.0, "refractive_index": 1.73, "principal_refractive_indices": [1.722, 1.722, 1.751], "birefringence": 0.029, "reflectance_below_the_gap": 0.072, "electronic_polarisability_Å3_per_formula_unit": 18.8, "electronic_permittivity_tensor": [[2.97, 0, 0], [0, 2.97, 0], [0, 0, 3.07]], "born_charges_e": [{"site": "Sr", "mean": 2.52, "tensor": [[2.59, 0.19, 0.04], [0.16, 2.55, 0.02], [0.09, -0.07, 2.43]]}, {"site": "In1", "mean": 3.3, "tensor": [[3.09, -0.17, 0], [0.17, 3.09, 0], [0, 0, 3.73]]}, {"site": "In2", "mean": 3.29, "tensor": [[3.18, -0.08, 0], [0.08, 3.18, 0], [0, 0, 3.49]]}, {"site": "B", "mean": 2.05, "tensor": [[2.09, -0.82, -0.04], [-0.99, 1.33, -0.4], [-0.28, -0.22, 2.73]]}, {"site": "O1", "mean": -1.89, "tensor": [[-2.12, 0.41, -0.29], [0.58, -1.82, 0.3], [-0.27, 0.21, -1.72]]}, {"site": "O2", "mean": -1.87, "tensor": [[-2.01, -0.1, -0.38], [-0.12, -1.62, -0.1], [-0.46, -0.15, -1.98]]}, {"site": "O3", "mean": -1.91, "tensor": [[-1.52, 0.1, -0.13], [0.07, -1.55, 0.42], [-0.05, 0.35, -2.66]]}]}, "structure": {"cell": {"a": 12.188, "c": 9.195}, "sites": [["Sr", "18f", 0.0398, 0.4696, 0.3071], ["In", "3a", 0, 0, 0], ["In", "3b", 0, 0, 0.5], ["B", "18f", 0.0566, 0.1944, 0.2348], ["O", "18f", 0.0055, 0.2634, 0.1825], ["O", "18f", 0.0327, 0.8768, 0.1457], ["O", "18f", 0.0518, 0.1711, 0.383]], "relaxed_in": "r²SCAN", "starting_structure": "a calculated one from the Materials Cloud three-dimensional crystals database, as copied in the data set Massive Atomic Diversity"}, "ground_state": {"method": "r²SCAN", "program": "dft", "energy_above_hull_meV_per_atom": 0, "magnetic_order": "none"}, "run_times": {"this_property": ["HSE06 single point (32 atoms, 2×2×2 k-mesh): 15 s on 16 vCPUs (AMD EPYC).", "HSE06 DFPT permittivity and Born charges with their ground state (32 atoms, 2×2×2 k-mesh): 5.8 min on 16 vCPUs (AMD EPYC).", "Together these used 97 vCPU-minutes."]}}